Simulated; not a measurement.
{"formula": "Ba5Au2In", "space_group": "I4/mcm", "property": "surface energy and work function", "of": {"face": "(0 0 1)", "termination": "half a plane of In, with 2 Ba at 1.78 Å beneath it as cut"}, "method": {"name": "r²SCAN on a slab", "program": "dft", "known_error": "In our r²SCAN tests on four faces of Fe and Ni, work functions were 0.25 to 1.0 eV too low, and Fe's mean surface energy matched measurement; other magnets' are untested."}, "notes": ["The slab was started in the crystal's magnetic order, and no other was tried at the face.", "The surface stress is rough: in our test on one face of a metal, it went from 0.8 to 1.9 N/m with the mesh and the thickness.", "The cut leaves half of one plane on each side, and a face that ends in a whole plane can have very different values.", "The cut breaks 12.4 Ba–In (3.79 to 4.00 Å) and 5.0 Ba–Ba (4.11 Å) bonds per nm², for the two new faces together.", "The slab is bare and stoichiometric. A learned potential (PET-OMat) chose its cut and starting positions, from which r²SCAN relaxed it. A reconstruction may have been missed, and no other thickness was tried.", "The values leave out spin–orbit coupling."], "caution": "The crystal's structure or ground state is in some doubt; see the notes after the results.", "structure": {"cell": {"a": 8.989, "c": 16.004}, "sites": [["Ba", "4c", 0, 0, 0], ["Ba", "16l", 0.1694, 0.6694, 0.1386], ["Au", "8h", 0.3776, 0.8776, 0], ["In", "4a", 0, 0, 0.25]], "relaxed_in": "r²SCAN", "starting_structure": "a calculated one from the Alexandria database", "slab": {"atoms": 32, "thickness_A": 16.0, "surface_cell": {"a": 8.99, "b": 8.99, "gamma": 90.0}}}, "values": {"surface_energy_J_per_m2": 0.46, "work_function_eV": 2.97, "tensile_surface_stress_averaged_over_directions_N_per_m": 0.1, "outer_atoms_move_out_from_slab_middle_A": {"In": -0.53}}, "ground_state": {"method": "r²SCAN", "program": "dft", "energy_above_hull_meV_per_atom": 1, "magnetic_order": "ferromagnetic", "kind_of_order_is_decided_in_this_method": false}, "notes_on_the_results": {"notes": ["Another cut of this face gives 0.47 J/m², as the mean of its two sides.", "The remaining notes are on the crystal's structure and ground state.", "The magnetic order is undecided, since no order with opposed spins was tried. DFT often gives a metal weak moments that the real one lacks, so this one's may not be real."]}, "run_times": {"this_property": ["The learned potential PET-OMat, first guess at the structure, which DFT may not use (16 atoms): 11 s on 4 vCPUs (Intel Xeon).", "The learned potential PET-OMat, screening and relaxations of candidate slabs, 4 runs (at most 96 atoms): from 32 s (1 face) to 3.2 min (13 faces) on 16 vCPUs, summing to 6.1 min.", "r²SCAN relaxation in a fixed cell, 4 runs (spin-polarised, cell with vacuum): from 1.9 min (32 atoms, 25 k-points, 5 steps) to 17 min (64 atoms, 10 k-points, 8 steps) on 16 vCPUs (AMD EPYC), summing to 36 min.", "r²SCAN single point, 7 runs (spin-polarised): from 2.1 min (32 atoms, 49 k-points, cell with vacuum) to 9.2 min (16 atoms, 462 k-points) on 16 vCPUs, summing to 35 min.", "Together these used 20 vCPU-hours.", "These runs were for 4 cuts of its faces together."]}}